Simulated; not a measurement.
{"formula": "SrCa3Te4", "space_group": "Cmmm", "property": "point defect", "of": {"defect": "Mn on Ca's site", "site": ["Ca", "2b", 0.5, 0, 0]}, "method": {"name": "r²SCAN+rVV10 supercell at one k-point, searched from several starting structures in PBEsol, corrected for its size, and set against HSE06's band edges", "program": "VASP 6.6.1, with our DFT code for the band edges and the permittivity, and pydefect 0.10.1 for the correction", "known_error": "Twenty-nine levels of Ti to Cu, nearly all in tetrahedral semiconductors, were 0.2 eV from measured ones on average, but both in gaps of over 3.5 eV were 0.8 too high; formation energies were 0.5 eV off for Schottky and Frenkel pairs, nearly all in halides, and a like calculation of neutral oxygen vacancies was 0.8 eV off."}, "notes": ["Where Mn has a partly filled d or f shell, its levels are less sure, since r²SCAN misplaces such a shell.", "The remaining notes are on the crystal's structure and ground state.", "The gap in r²SCAN+rVV10 is typically 20 to 30% too narrow, by our tests.", "With spin–orbit coupling a gap in r²SCAN+rVV10 is usually too narrow, so it needn't be nearer the real one than the gap without."], "caution": "Some of these results are doubtful; see the notes after them.", "values": {"host_band_gap_eV": 2.31, "stable_charges": [1, 0], "transition_levels": [{"charges": "+1/0", "above_valence_band_eV": 0.05, "below_conduction_band_eV": 2.26}], "formation_energy_with_fermi_level_at_valence_band_top_eV": {"+2": 0.68, "+1": 0.36, "0": 0.42, "-1": 3.03}, "formation_energy_with_fermi_level_in_mid_gap_eV": 0.42, "growth_for_these_energies": {"favours_the_defect": "most", "chemical_potentials_from_elements_at_0_K_eV": {"Mn": 0.0, "Ca": -2.72}, "in_equilibrium_with": ["the phases into which the crystal would decompose, in its place", "solid CaTe from the Materials Project", "solid MnTe from our own calculations"]}, "unpaired_electrons": {"+1": 4, "0": 5}}, "structure": {"cell": {"a": 9.095, "b": 12.858, "c": 4.545}, "sites": [["Sr", "2a", 0, 0, 0], ["Ca", "2b", 0.5, 0, 0], ["Ca", "4f", 0.25, 0.25, 0.5], ["Te", "4h", 0.2586, 0, 0.5], ["Te", "4i", 0, 0.2543, 0]], "relaxed_in": "r²SCAN+rVV10", "starting_structure": "a calculated one from the Alexandria database"}, "ground_state": {"method": "r²SCAN+rVV10", "program": "our DFT code", "energy_above_hull_meV_per_atom": 9, "magnetic_order": "none"}, "notes_on_the_results": {"notes": ["Charges from +3 to −1 were calculated, in a supercell of 48 atoms whose images lie 12.0 Å apart. There, at one mean-value k-point, away from Γ, VASP relaxed 28 defect structures with PBEsol, and then, with r²SCAN+rVV10, the best at each charge that the defect held. A relaxation stops, often at its first step in the second functional, once it is predicted to gain under 4 meV more in the first or 8 meV in the second, and that gain is counted. One that runs out of steps may have up to 50 meV left. The size correction (after Kumagai and Oba) uses a static permittivity of 11.2. Of two sites it is on the one that is lowest at a charge of +3, by 0.06 eV in PBEsol. Its other charges were started only there, and on another site its levels may differ.", "Aligned by the mean electrostatic potential, HSE06's valence-band top lies 0.24 eV below r²SCAN+rVV10's, and its conduction-band bottom 0.16 eV above r²SCAN+rVV10's, whose gap is 1.91 eV with the supercell's settings. These values leave out spin–orbit coupling, which narrows the ground state's gap by 0.27 eV. Unless it is said below, a deep level stays put while those edges move, so its depth changes by that edge's shift.", "No negative state was found to be stable in the gap (though the crossing (0/−1) lies only 0.30 eV inside the conduction band).", "At a charge of +1, with four unpaired electrons and 91% of the atoms' spin on one Mn, it has 6 Te at 2.86 to 3.10 Å, where Ca had 6 Te at 3.16 Å. At a charge of 0, with five unpaired electrons and 98% of the atoms' spin on one Mn, it has 6 Te at 3.01 to 3.06 Å, where Ca had 6 Te at 3.16 Å.", "These energies put the crystal 9 meV per atom above its competing phases of other formulas, which is within the functional's error, so it is taken as level with them, which narrows the chemical potentials' range or fixes them.", "With the Fermi level at the valence-band top, the formation energy is 4.09 eV at a charge of +3. By these runs that charge is never stable, and in a larger cell the defect may not keep it.", "Elemental Mn is taken as antiferromagnetic, body-centred cubic δ-Mn. That came out below α-Mn, the real form at room temperature, in the collinear magnetic orders that we calculated.", "At a charge of +2 and −1, where it isn't stable, the last carriers may be the band's own, which only so small a cell holds near the defect. The level (+1/0) lies inside r²SCAN's own valence band, and would leave the gap if it moved with that edge to HSE06's. The level (+1/0) lies so near the valence-band top that the charge +1 may not be stable. Only the nearest neighbours are listed, so longer bonds may be left out."]}, "run_times": {"this_property": ["Our DFT code, r²SCAN single point, 2 runs (8 atoms): 9 s (32 k-points) and 18 s (128 k-points) on 4 vCPUs (AMD EPYC).", "Our DFT code, r²SCAN single point with band energies, 2 runs (8 atoms, 32 k-points): 10 s (bands at 15 k-points) and 16 s (bands at 63 k-points) on 4 vCPUs (AMD EPYC).", "Our DFT code, HSE06 single point with band energies (8 atoms, 45 k-points, bands at 1 k-point): 47 s on 16 vCPUs (Intel Xeon).", "Our DFT code, r²SCAN single point with band energies (8 atoms, 105 k-points, bands at 4 k-points): 10 s on 4 vCPUs (Intel Xeon).", "Our DFT code, r²SCAN DFPT Γ-point phonons, permittivity and Born charges with their ground state (8 atoms, 54 k-points, further k-points of its own for the field's response): 1.9 min on 16 vCPUs (Intel Xeon).", "pydefect, finite-size charge corrections, 30 runs: 1 to 3 s each on 4 vCPUs, summing to 66 s.", "Its runs, timed or not, include those on the perfect crystal, and any on an element, but not those behind its hull of competing phases."]}}